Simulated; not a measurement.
{"property": "adsorption energy", "adsorbate": "Cl", "adsorbate_name": "chlorine atom", "adsorbate_formula": "Cl", "surface": "bare rutile TiO₂(110)", "series": ["Adsorption of single atoms on bare rutile TiO₂(110), changing the element", "Adsorption of Cl on the bare (110) faces of rutile oxides, changing the metal", "Adsorption of Cl on bare TiO₂ and SrTiO₃, changing the form and face", "Adsorption of Cl on rutile TiO₂(110), changing how the surface is ended"], "definition": "The energy of the slab with one adsorbate, less those of the relaxed clean slab and the free adsorbate, so that a negative one means binding. It has no zero-point, thermal or spin–orbit term.", "method": "Plane-wave PAW DFT, with a dipole correction and Gaussian smearing of 0.01 eV, extrapolated to none. r²SCAN+rVV10 relaxed the slabs at a cutoff of 570 eV with a shifted 2×2 mesh. rev-vdW-DF2, RPBE-D3 and HSE06-D3 are self-consistent single points on those structures, at 510 eV. D3 is the dftd3 library's, with zero damping for RPBE and Becke–Johnson damping for HSE06. The free adsorbate is in a box, at Γ. The DFT code's cutoffs are the middle of a smooth edge, and its single points have its search for lower electronic states. Its runs with the adsorbate are spin-polarised, with the total moment held. This state may have a partly filled band, so it and the clean slab also had single points with a shifted 4×4 mesh, with a free moment, which ended at 0.0 μB. Those move its energy in r²SCAN+rVV10 only by 0.02 eV (2% of the first value), and the first mesh's values are kept.", "slab": "The slab was cut from the bulk crystal, with 3 trilayers, of which the lowest is held. Its back has split water, which stands in for the crystal below. Its cell has 78 O, 12 H and 36 Ti, and one adsorbate on one side, which is 0.87 per nm².", "search": "The learned potential PET-MAD with D3 proposed poses from 64 starts and 8 further moves. DFT took a few steps in 4 trials, and went on to relax 3. The search didn't look for reactions with the surface or for sites beneath it, which may lie lower. Starts were put in contact, so a barrier may lie between the gas and a structure here.", "known_errors": "Against 25 measured energies of small molecules on bare MgO, TiO₂ and ZnO, r²SCAN+rVV10 passed our check. It missed them by 0.12 eV on average (20% of their mean), always binding too strongly, and changes between like cases by 0.08 eV (23%). The other methods' errors in the energies were 9% in rev-vdW-DF2, 17% in RPBE-D3, 24% in HSE06-D3 and 19% in ωB97M-V. None of those adsorbates had Cl, so this case counts as unchecked. In 76 adsorptions of molecules on silicon and, less often, its oxide and nitride, mostly weak ones, the mean differences from our values corrected to CCSD(T) were 8% (0.05 eV) for r²SCAN+rVV10, 10% for rev-vdW-DF2, 12% for ωB97M-V, 15% for RPBE-D3 and 17% for HSE06-D3. In 70 random cases, two searches that were at least as thorough as this one differed by over 0.05 eV in five (by up to 1.2 eV, or about 50%), and in a sixth only one of them found a minimum with the molecule whole. So a lower structure is missed in a few per cent or more. In 25 cases, 1.3 to 2 times the area moved the energy by 0.02 eV on average (1%), and 0.19 at most. In 27 cases on nine crystalline faces, a slab half as thick again moved it by 0.01 eV on average (1%) and 0.08 at most, but on rutile TiO₂(110) the thickness moved it by up to 0.3 eV (12%).", "notes": ["Binding on this face swings with the number of layers. On the bare slab, split water is bound about 0.1 eV (8%) more strongly than the mean for six and seven layers, and NH₃ within 2% of it. The slab's highest filled level lies in its lower half, about 0.3 eV inside the upper half's gap."], "doubts": ["Some of these results are doubtful; see the notes after them."], "adsorption_energy_eV": {"r²SCAN+rVV10": -0.88, "rev-vdW-DF2": -1.09, "RPBE-D3": -0.98, "HSE06-D3": -0.12}, "the_same_from_half_of_Cl2_eV": {"r²SCAN+rVV10": 0.43, "rev-vdW-DF2": 0.32, "RPBE-D3": 0.31, "HSE06-D3": 1.19}, "in_r²SCAN+rVV10": {"geometry": {"about": "A bond here is a distance within 0.4 Å of the sum of two covalent radii, or 0.3 Å with H.", "binding": "It is bonded to 1 Ti of the surface. Within the slab 1 Ti–O bond opened.", "bonds_to_the_surface": {"adsorbate Cl to surface Ti (which had bonds to 5 O)": {"ang": [2.21], "bond_index_ICOBI": [1.06]}}, "height_of_its_lowest_Cl_over_the_outermost_O_ang": 1.26, "largest_move_in_the_slab_but_for_H_ang": {"Ti": 0.49}, "shortest_distance_to_its_periodic_images_ang": 10.97}, "parts_of_the_energy_eV": {"straining_the_slab": 1.81, "joining_the_two_in_those_shapes": -2.69}, "rVV10's_term_within_the_whole_eV": -0.14, "bader_charges_e": {"net_on_the_adsorbate's_atoms": -0.5, "at_its_closest_bonds_before_and_after": {"surface Ti (which had bonds to 5 O)": [2.33, 2.3]}}, "shift_of_the_vacuum_level_on_adsorption_eV": 0.53, "moments_muB": {"free_adsorbate": 1.0, "clean_slab": 0.0, "slab_with_the_adsorbate": 1.0, "of_which_on_the_adsorbate_by_hirshfeld": 0.02, "largest_on_an_atom_of_the_slab": {"O": 0.04}}, "vibrations": {"about": "Harmonic and unscaled. The slab is fixed but for atoms bonded to the adsorbate (unless 6.5 or more times as heavy as their partner), so some modes are partly the slab's. The zero-point change is with all of it fixed. The adsorbed list has only modes with over 12% of their kinetic energy on the adsorbate.", "adsorbed_per_cm": [413], "change_of_zero_point_energy_on_adsorption_eV": 0.03}, "other_relaxed_structures": [{"binding": "It is bonded to 1 Ti of the surface.", "closest_bonds": ["adsorbate Cl to surface Ti (which had bonds to 5 O), 2.48 Å"], "energy_from_the_same_zero_eV": -0.8}, {"binding": "It is bonded to 1 O of the surface.", "closest_bonds": ["adsorbate Cl to surface O (which had bonds to 2 Ti), 1.67 Å"], "energy_from_the_same_zero_eV": -0.01}], "structure": {"about": "In Å, from the slab's nearest atom, with z along the outward normal.", "cell_ang": [[10.972, 0.0, 0.0], [3.312, 10.46, 0.0], [0.0, 0.0, 27.0]], "adsorbate": ["Cl 0.00 -0.01 2.21"], "nearest_atoms_of_the_slab": ["Ti 0.00 0.00 0.00", "O -1.94 0.11 -0.22", "O 0.48 1.88 -0.22", "O -0.48 -1.88 -0.23", "O 1.94 -0.11 -0.23", "O 1.90 -2.60 0.94", "O -1.91 2.61 0.94", "Ti -2.37 -1.73 -0.52", "Ti 2.37 1.74 -0.52", "Ti 3.11 -1.75 -0.11", "O 0.00 0.00 -2.30"]}}, "orbital_levels_from_the_vacuum_eV": {"about": "A thin slab's edges differ from a thick crystal's, and may be those of either face. An empty level within 1.2 eV of the vacuum is left out.", "r²SCAN+rVV10": {"clean_slab_over_the_whole_zone": {"highest_filled": -7.53, "lowest_empty": -5.3}, "free_adsorbate": {"highest_filled": -8.41, "lowest_empty": -7.13}, "clean_slab_on_the_mesh": {"highest_filled": -7.59, "lowest_empty": -5.22}, "with_the_adsorbate_on_the_mesh": {"highest_filled": -8.07, "lowest_empty": -8.04, "shares_of_those_on_the_adsorbate": [0.02, 0.02]}}, "HSE06": {"clean_slab_over_the_whole_zone": {"highest_filled": -8.26, "lowest_empty": -4.88}, "free_adsorbate": {"highest_filled": -9.18, "lowest_empty": -6.64}, "clean_slab_on_the_mesh": {"highest_filled": -8.33, "lowest_empty": -4.82}, "with_the_adsorbate_on_the_mesh": {"highest_filled": -8.82, "lowest_empty": -8.65, "shares_of_those_on_the_adsorbate": [0.04, 0.03]}}}, "notes_on_the_results": {"doubts": ["In HSE06, the DFT code gave the warning gap_may_close for the slab with the adsorbate.", "Its unpaired spin is spread over the slab in r²SCAN+rVV10. A self-trapped state, which could be lower, above all in a hybrid, wasn't searched for.", "With the adsorbate the slab has little or no gap in r²SCAN+rVV10, so the energy may depend more than usual on the cell, the mesh and the functional."]}, "runs_below": "They are those on the slab with its adsorbate, and any that ran out of memory. The references' had like inputs, and are left out with their warnings. The first steps were stopped after six on purpose, which the DFT code can call a failure.", "run_times": ["search for poses with the learned potential PET-MAD-S 1.6.0 and D3 (127 atoms): 378 s on 16 vCPUs (Intel Xeon).", "r²SCAN+rVV10 first steps from several poses in the DFT code (127 atoms): 1,544 s on 8 vCPUs (AMD EPYC).", "r²SCAN+rVV10 relaxation (127 atoms): 554 s on 8 vCPUs (AMD EPYC).", "r²SCAN+rVV10 forces at displaced structures, for vibrations, in the DFT code (127 atoms): 2,288 s on 8 vCPUs (AMD EPYC).", "r²SCAN+rVV10 single point, 3 runs (127 atoms): 351 to 926 s each on 16 vCPUs (AMD EPYC).", "rev-vdW-DF2 and RPBE single points (127 atoms): 524 s on 16 vCPUs (AMD EPYC).", "HSE06 single point (127 atoms): 67 s on one H200.", "r²SCAN+rVV10 single point (127 atoms): 372 s on 32 vCPUs (AMD EPYC)."]}